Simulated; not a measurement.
{"formula": "Ba2CaCuMn2F14", "space_group": "C2/c", "property": "Bader charges", "method": {"name": "r²SCAN+U (U = 3 eV on Cu and 1.7 eV on Mn), with Bader's analysis of the density", "program": "our DFT code", "known_error": "In our tests on over 100 crystals, our DFT code's and VASP's mean charges of an element differed by 0.01 e in the median, and by about 0.3 e at most, in perchlorates, where our DFT code's match a calculation with all the electrons."}, "notes": ["Sites are numbered by element in the order of the structure's list, and are given only where an element's atoms differ by 0.05 e or more.", "A Bader charge is not an oxidation state: in a salt it's usually smaller, and in an alloy it also counts how the atoms share the space.", "Our own script averages the atoms' charges, and gives any maximum of the density on a bond between two like atoms of a non-metal or metalloid to those atoms.", "The remaining notes are on the crystal's structure and ground state.", "In our tests on five chlorides and bromides, the gap in r²SCAN with a U was up to 1.5 eV too narrow. We have tested no fluoride, whose gap may be several eV too narrow.", "r²SCAN+U can choose the wrong magnetic order, or give one to a crystal that really has none.", "Where Cu is beyond divalent, the gap and the moments can be false: r²SCAN with a U gave both to LaCuO₃, whose films are paramagnetic metals (Wang et al., arXiv:2504.07369, 2025)."], "caution": "The crystal's structure or ground state is in some doubt; see the notes after the results.", "values": {"mean_charges_e": {"Ba": 1.77, "Ca": 1.71, "Cu": 1.43, "Mn": 2.03, "F": -0.77}, "charges_of_unlike_sites_e": {"F1": -0.74, "F2": -0.78, "F3": -0.77, "F4": -0.76, "F5": -0.76, "F6": -0.83, "F7": -0.72}, "mean_basin_volumes_Å3": {"Ba": 23.5, "Ca": 11.2, "Cu": 9.3, "Mn": 7.5, "F": 13.6}}, "structure": {"cell": {"a": 13.663, "b": 5.392, "c": 14.866, "beta": 93.47}, "sites": [["Ba", "8f", 0.1887, 0.4425, 0.125], ["Ca", "4e", 0, 0.9276, 0.25], ["Cu", "4a", 0, 0, 0], ["Mn", "8f", 0.1215, 0.4829, 0.3777], ["F", "8f", 0.005, 0.4258, 0.6569], ["F", "8f", 0.0533, 0.0707, 0.1181], ["F", "8f", 0.0827, 0.2879, 0.4906], ["F", "8f", 0.1216, 0.22, 0.2943], ["F", "8f", 0.1366, 0.2351, 0.9537], ["F", "8f", 0.1609, 0.2756, 0.7725], ["F", "8f", 0.2496, 0.082, 0.5915]], "relaxed_in": "r²SCAN+U (U = 3 eV on Cu and 1.7 eV on Mn)", "starting_structure": "a calculated one from the Materials Project"}, "ground_state": {"method": "r²SCAN+U", "program": "our DFT code", "energy_above_hull_meV_per_atom": 0, "magnetic_order": "ferrimagnetic", "kind_of_order_is_decided_in_this_method": false}, "notes_on_the_results": {"notes": ["The remaining notes are on the crystal's structure and ground state.", "The magnetic order is undecided, since the lowest states are too close to rank with confidence."]}, "run_times": {"this_property": ["Our DFT code, r²SCAN+U single point with Bader charges (40 atoms, 80 k-points, spin-polarised): 2.2 min on 16 vCPUs (AMD EPYC)."]}}